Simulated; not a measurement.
{"formula": "HfZr3O8", "space_group": "I-42m", "property": "point defect", "of": {"defect": "Al on Hf's site"}, "method": {"name": "DD-RSH-CAM supercell at one k-point, with the atoms relaxed from where r²SCAN left them after a search in PBEsol, and corrected for its size, with r²SCAN's changes of energy in a larger supercell of 144 atoms", "program": "VASP 6.6.1, with our DFT code for the band gap and the permittivities, and pydefect 0.10.1 for the correction", "known_error": "Four deep acceptors' levels were 0.4 to 1.2 eV deeper than measured; those tests had no larger supercell and no relaxation in the hybrid."}, "notes": ["Charges from +3 to −1 were calculated, in a supercell of 60 atoms whose images lie 9.6 Å apart. There, at one mean-value k-point, away from Γ, VASP relaxed 20 defect structures with PBEsol, and then, with r²SCAN, the best at each charge that the defect held. A relaxation stops, often at its first step in the second functional, once it is predicted to gain under 4 meV more in the first or 8 meV in the second, and that gain is counted. One that runs out of steps may have up to 50 meV left. The size correction (after Kumagai and Oba) uses a static permittivity of 18 to 86 by axis.", "VASP then relaxed the perfect cell and five of the defect's structures in DD-RSH-CAM, on the same lattice. The perfect cell's atoms moved by up to 0.02 Å, which gained 0.04 eV, and the defect's structures were given the same moves beforehand. The valence-band top is the perfect cell's highest level, moved by r²SCAN's step from its k-point to the true top. The gap of 6.82 eV is DD-RSH-CAM's by our DFT code on r²SCAN's structure, plus the 0.05 eV by which relaxing widened it at the cell's k-point. These values leave out spin–orbit coupling, which hardly changes the ground state's gap. DD-RSH-CAM's share of exact exchange falls from 100% at short range to 20% at long range, which is the inverse of the crystal's electronic permittivity, and is half way between at 0.3 Å. Where a band edge is made of d levels whose shell isn't full, DD-RSH-CAM's gap can be far too wide: by 1 to 3 eV in the monoxides from MnO to NiO (Liu et al., 2020, J. Phys.: Condens. Matter 32, 015502). In our tests it is 0.7 eV too wide in TiO₂, whose shell is empty, and in LiCoO₂, whose cobalt has no moment, it is 6.5 eV where HSE06 gives 4.2.", "The remaining notes are on the crystal's structure and ground state.", "The gap in r²SCAN is typically 20 to 30% too narrow, by our tests."], "caution": "Some of these results are doubtful; see the notes after them.", "structure": {"cell": {"a": 5.084, "c": 10.444}, "sites": [["Hf", "2a", 0, 0, 0], ["Zr", "2b", 0, 0, 0.5], ["Zr", "4d", 0, 0.5, 0.25], ["O", "8i", 0.2487, 0.2487, 0.098], ["O", "8i", 0.2501, 0.2501, 0.8487]], "relaxed_in": "r²SCAN", "starting_structure": "an ordered model of a disordered alloy, made by putting other elements into a structure from the Materials Project or the Crystallography Open Database and relaxing it with the learned potential PET-OMat"}, "values": {"host_band_gap_eV": 6.82, "stable_charges": [3, 2, 1, -1], "transition_levels": [{"charges": "+3/+2", "above_valence_band_eV": 1.6, "below_conduction_band_eV": 5.22}, {"charges": "+2/+1", "above_valence_band_eV": 1.71, "below_conduction_band_eV": 5.11}, {"charges": "+1/-1", "above_valence_band_eV": 2.17, "below_conduction_band_eV": 4.65}]}, "ground_state": {"method": "r²SCAN", "program": "our DFT code", "energy_above_hull_meV_per_atom": 32, "magnetic_order": "none"}, "notes_on_the_results": {"notes": ["With r²SCAN, VASP also relaxed the states that are stable or nearly so in a larger supercell, of 144 atoms whose images lie 12.0 Å apart, and corrected them likewise. That changed their energies by +0.36 eV at +3, +0.24 eV at +2, −0.10 eV at +1, −0.10 eV at 0 and +0.07 eV at −1. DD-RSH-CAM wasn't run in that cell, and its energies at those charges are given the same changes. A still larger cell might move a level by up to as much again, either way.", "As the Fermi level rises through the gap, the defect's charge goes from +3 to +2, then +1, then −1. (+3/+2) lies 1.60 eV above the valence-band top and 5.22 eV below the conduction-band bottom. (+2/+1) lies 1.71 eV above the valence-band top and 5.11 eV below the conduction-band bottom. (+1/−1) lies 2.17 eV above the valence-band top and 4.65 eV below the conduction-band bottom. It takes more than one electron at once (negative U), and there the charge 0 lies 0.40 eV higher.", "Counting from the valence-band top, the study from r²SCAN's energies, in HSE06's gap of 5.8 eV, has (+3/+2) at 0.85 eV; (+2/+1) at 1.01 eV; (+1/−1) at 1.37 eV. That puts (+3/+2) 4.97 eV, (+2/+1) 4.82 eV and (+1/−1) 4.45 eV below HSE06's conduction-band bottom.", "At a charge of −1, it has 4 O at 1.83 Å, where Hf had 8 O at 2.05 to 2.42 Å. At a charge of +1, it has 6 O at 1.80 to 2.53 Å, where Hf had 8 O at 2.05 to 2.42 Å, and lies 0.6 Å off the site, and one O atom has moved 1.2 Å off its site. At a charge of +2, with one unpaired electron and 91% of the atoms' spin on two O, it has 6 O at 1.80 to 2.61 Å, where Hf had 8 O at 2.05 to 2.42 Å, and lies 0.7 Å off the site, and one O atom has moved 1.0 Å towards the defect's site. At a charge of +3, it has 5 O at 1.80 to 1.95 Å, where Hf had 8 O at 2.05 to 2.42 Å, and lies 0.8 Å off the site, and one O atom has moved 1.2 Å towards the defect's site.", "The defect's own relaxation in DD-RSH-CAM gained 0.25 eV at +3, 0.19 eV at +2, 0.07 eV at +1, 0.08 eV at 0 and 0.01 eV at −1.", "The following capture's numbers are only for information, and aren't settled, since one of its two states isn't counted as stable. At a charge of 0 the defect can capture an electron from the conduction-band bottom, which frees 5.05 eV. The atoms then move, by 4.3 amu^½ Å in mass-weighted distance, and give 2.18 eV to phonons, so the emission peaks at 2.87 eV. Of that relaxation, 0.46 eV is the correction for the cell's size, mostly for the ions' polarisation beyond it. The motion and its forces are only those within the cell. By the forces that set off that motion, the phonons' mean energy is 50 meV, and so the Huang–Rhys factor is 43. That makes the band 0.78 eV wide at half its height in the cold, and 0.90 eV at 300 K. The two states' parabolas cross 0.94 eV up, which is the classical barrier to capture without light. Any error in DD-RSH-CAM's gap passes into these energies. This capture is at the level (0/−1), 1.77 eV above the valence-band top and 5.05 eV below the conduction-band bottom. That isn't among the levels above, since the state at a charge of 0 misses being stable by 0.40 eV where it comes nearest. In that state, with one unpaired electron and 74% of the atoms' spin on one O, it has 5 O at 1.80 to 2.19 Å, where Hf had 8 O at 2.05 to 2.42 Å, and lies 0.4 Å off the site.", "This Al has no valence electron left to give once the defect's charge is −1, so at +1 and +3 the further holes are on the host's atoms, some of which may have formed a new bond. Only the nearest neighbours are listed, so longer bonds may be left out.", "The charge +2 is stable by only 0.05 eV, which is within this method's error, so it may not be stable at all."]}, "run_times": {"this_property": ["Our DFT code, r²SCAN DFPT permittivity and Born charges with their ground state (12 atoms, 75 k-points, 75-point k-mesh for the density and further k-points of its own for the field's response): 12 s on 4 vCPUs (AMD EPYC).", "Our DFT code, RPA@r²SCAN dielectric matrix at one q-point with its ground state (12 atoms, 9 k-points, 1,212 empty bands, 150 eV screening cutoff): 22 s on 16 vCPUs (AMD EPYC).", "Our DFT code, DD-RSH-CAM single point (12 atoms, 75 k-points): 22 s on 16 vCPUs (AMD EPYC).", "Our DFT code, DD-RSH-CAM's screened stand-in single point with band energies (12 atoms, 75 k-points, bands at 7 k-points): 78 s on 16 vCPUs (AMD EPYC).", "Our DFT code, HSE06 single point with band energies (12 atoms, 75 k-points, bands at 7 k-points): 78 s on 16 vCPUs (AMD EPYC).", "Our DFT code, r²SCAN single point with band energies (12 atoms, 147 k-points, bands at 4 k-points): 10 s on 4 vCPUs (AMD EPYC).", "Our DFT code, r²SCAN DFPT Γ-point phonons, permittivity and Born charges with their ground state (12 atoms, 75 k-points, 75-point k-mesh for the density and further k-points of its own for the field's response): 21 s on 16 vCPUs (AMD EPYC).", "pydefect, finite-size charge corrections, 30 runs: 1 to 4 s each on 4 vCPUs (AMD EPYC), summing to 69 s.", "Its runs, timed or not, include those on the perfect crystal, and the semilocal search for the defect's structures."]}}